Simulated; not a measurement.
{"property": "hyperfine couplings of a paramagnetic defect, as ESR and ENDOR would see them", "host": "wurtzite AlN", "formula": "AlN", "defect": "Ge on a site of Al next to a vacancy of Al", "symbol": "Ge_Al–v_Al", "charge": -1, "spin_S": "1/2", "method": "Every coupling is calculated by DFT, and not measured, in the plane-wave PAW program VASP 6.6.1 (a patched build), with the tensors as in Szász, Hornos, Marsman and Gali (Phys. Rev. B 88, 075202). Each is under its method's name: the screened hybrid HSE06; DD-PBE0, an unscreened hybrid with a share of 1/ε∞ = 0.236 of exact exchange (with ε∞ from r²SCAN in our DFT code); the meta-GGA r²SCAN; or the GGA PBEsol. With less exact exchange a trapped carrier tends to spread further. The cell has 160 sites, on r²SCAN's lattice from our DFT code, with the Γ point alone, a cutoff of 400 eV and the PAW files Al_GW, Ge_d_GW and N. The starting structure and the spin came from an earlier search over sites, shapes and spins, in r²SCAN and HSE06 in our DFT code. HSE06 relaxed it at that spin, aiming at forces under 0.05 eV/Å. Each method was then made self-consistent at that one structure and spin, from HSE06's orbitals. To show the one k-point's error, which is probably smaller in the hybrids, PBEsol was also run on a 2×2×2 Monkhorst–Pack mesh. The contact term includes VASP's perturbative term for the core's polarisation at N, which VASP finds with a GGA's potential in every method. It leaves out the frozen core's polarisation at Al and Ge. The calculation is scalar-relativistic, with no spin–orbit coupling, and so has no g shift and no orbital term. It has no vibrations either. Nuclear spins, moments and abundances are from EasySpin's table, after Stone (IAEA INDC(NDS)-0658 and 0650).", "lab_check": "For nuclei other than transition-metal guests' own, the method passed its check against 73 measured couplings of 45 centres: HSE06's median error in a coupling's size was 7%, with 65 within 30%. DD-PBE0's was 7%, r²SCAN's 10% and PBEsol's 19%. HSE06's median error in 16 measured quadrupole couplings' sizes was 8%, and 58 of 71 centres had the point group of their source's model. Signs weren't checked, and many of the measured values were read from abstracts or from others' tables. Another 8 measured centres have no finished calculation.", "known_error": "In tests in HSE06 on a few centres, the largest coupling of the atom with the most spin changed by up to 7% in a cell twice as large (5 centres, in SiC, AlN, Si₃N₄ and HfO₂), by up to 3% with a higher cutoff and finer grids (9 centres), and by under 1% when relaxed further (10). In the first two of those tests, weaker couplings changed by up to 11% and 6%. All of those were at the Γ point. For five more centres in smaller cells of InGaZnO₄, In₂O₃ and ZnO, three of them at a mean-value point, the higher cutoff and finer grids changed none by over 4%. In narrower gaps the spin reaches further, and the errors are larger: for Se⁺ in Si, in PBEsol, 512 sites on a mesh changed the nearest Si's coupling by about 20%, and a weaker one by over a factor of two. Each PAW file was tested on a few small radicals or free ions, against all-electron X2C in PySCF in the same functional, with the coupling's operator by our own code. Each isotope below has VASP's error in a for the worst test with s-like spin, and for the worst with pure p or d spin, whose a comes from polarisation alone, where there was such a test. Those errors are percentages of the all-electron HSE06 value, and a positive one lies on the side away from zero. With p or d spin, much of r²SCAN's and PBEsol's difference from HSE06 in a is this error in the core's treatment, so b and the atoms' spins compare the functionals more fairly. The field gradients weren't tested in that way. Quadrupole couplings of B, Zn, Ga, Ge and In may be somewhat off. Searching 61 defects again, with three times the random moves, found a lower state at 7 of their 183 stable charges (4%).", "definitions": "Couplings are for H = S·A·I, with the state's whole spin S, and include the sign of the isotope's magnetic moment. The isotropic part a is the contact term. The axial part b is half of the dipolar principal value of largest size, so an axial tensor has a + 2b along its axis and a − b across it. At g = 2, 28.0 MHz splits a line by 1 mT. Vzz is the electric field gradient's principal value of largest size, and η is |Vxx − Vyy|/|Vzz|. In the methods other than HSE06, b and Vzz are from the principal values whose axes lie nearest to HSE06's. An atom's spin is the net spin, in electrons, of all the space that is nearer to it than to any other atom, so a vacancy's is shared among its neighbours. The parts by angular momentum are those within its PAW sphere, which misses much of a diffuse orbital and can take in some of a neighbour's. Places are in Å from the defect's middle. They and the axes are in the Cartesian frame of the primitive cell below. A small v is a vacancy.", "notes": ["The quadrupole coupling of Al may be somewhat too small, through its PAW file."], "structure_in_HSE06": {"in_words": "One Ge lies on a 4-fold site of Al, with 4 N at 1.79 to 1.91 Å. A 4-fold site of Al is empty, 3.00 Å from the Ge.", "atoms_as_element_x_y_z_spin": ["Ge -0.77 0.45 -1.20 0.00", "N -0.95 0.55 0.57 0.01", "N 0.75 -0.43 -1.86 0.00", "N -0.77 2.23 -1.88 0.00", "N -2.31 -0.44 -1.89 0.00", "N 2.48 0.54 0.60 0.04", "N 0.77 -2.43 0.60 0.04", "N 0.77 -0.45 3.36 0.79"]}, "spin_on_all_atoms_by_element": {"HSE06": {"Al": 0.0, "Ge": 0.0, "N": 1.0}, "DD-PBE0": {"Al": 0.0, "Ge": 0.0, "N": 1.0}, "r²SCAN": {"Al": 0.0, "Ge": 0.0, "N": 1.0}, "PBEsol": {"Al": 0.02, "Ge": 0.0, "N": 0.98}, "PBEsol on the mesh": {"Al": 0.02, "Ge": 0.0, "N": 0.98}}, "isotopes": {"⁷³Ge": {"I": "9/2", "γ/2π_MHz/T": -1.49, "Q_barn": -0.19, "natural_abundance_percent": 7.73, "tests_on_radicals": {"with s-like spin": {"all_electron_a_in_HSE06_MHz": -209, "VASP's_error_percent": {"HSE06": -3, "r²SCAN": -4, "PBEsol": 0}}, "with pure p spin": {"all_electron_a_in_HSE06_MHz": -60.2, "VASP's_error_percent": {"HSE06": -12, "r²SCAN": -18, "PBEsol": 1}}, "VASP's_error_in_b_in_HSE06_percent": -1}}, "¹⁴N": {"I": "1", "γ/2π_MHz/T": 3.078, "Q_barn": 0.02044, "natural_abundance_percent": 99.632, "tests_on_radicals": {"with s-like spin": {"all_electron_a_in_HSE06_MHz": 127, "VASP's_error_percent": {"HSE06": 2, "r²SCAN": 13, "PBEsol": 5}}, "with pure p spin": {"all_electron_a_in_HSE06_MHz": 26.2, "VASP's_error_percent": {"HSE06": 6, "r²SCAN": 67, "PBEsol": 22}}, "VASP's_error_in_b_in_HSE06_percent": 3}}, "²⁷Al": {"I": "5/2", "γ/2π_MHz/T": 11.103, "Q_barn": 0.1466, "natural_abundance_percent": 100.0, "tests_on_radicals": {"with s-like spin": {"all_electron_a_in_HSE06_MHz": 640, "VASP's_error_percent": {"HSE06": -1, "r²SCAN": -5, "PBEsol": 0}}, "with pure p spin": {"all_electron_a_in_HSE06_MHz": -118, "VASP's_error_percent": {"HSE06": 4, "r²SCAN": 11, "PBEsol": -4}}, "VASP's_error_in_b_in_HSE06_percent": 0}}}, "about_the_shells": "No symmetry was imposed on the runs. The approximate point group has those of the crystal's operations that keep the nearby atoms within 0.07 Å (0.2 Å in a flexible network, if its bonds match), and the main spins and their couplings within 15%, in HSE06 or on a mesh if one was run. Spins and tensors are averaged over it, since the supercell and its k-point often have less symmetry than the defect. Where they split like nuclei by more than that, the group found is too low. A shell is the nuclei of one element that lie about as far from the defect's middle and whose principal values match within about 5% of the largest, by symmetry or by chance. Its values are their mean, and its place, neighbours and axis are those of one of them. Only the defect's own atoms, those with the most spin and the most strongly coupled are given, and none that lies nearly as close to the defect's image in the next cell. The values are for one frozen structure, whose spin can be gathered on fewer atoms than ESR finds. A real centre that hops or tunnels between like distortions shows their average, and one on another of the host's sites may differ.", "approximate_point_group": "Cs", "shells": [{"nucleus": "⁷³Ge", "count": 1, "role": "the defect's own", "place_Å": "-0.77 0.45 -1.20", "from_the_nearest_atom_with_the_most_spin_Å": 4.9, "neighbours": "4 N at 1.79 to 1.91 Å", "spin_on_each_atom": {"HSE06": 0.0, "DD-PBE0": 0.0, "r²SCAN": 0.001, "PBEsol": 0.0, "PBEsol on the mesh": 0.001}, "isotropic_a_MHz": {"HSE06": -0.04, "DD-PBE0": -0.04, "r²SCAN": -0.11, "PBEsol": -0.24, "PBEsol on the mesh": -0.24}, "axial_b_MHz": {"HSE06": -0.06, "DD-PBE0": -0.06, "r²SCAN": -0.06, "PBEsol": -0.06, "PBEsol on the mesh": -0.05}, "principal_values_in_HSE06_MHz": [-0.15, 0.03, 0.01], "axis_of_b_in_HSE06": "-0.20 0.12 0.97", "quadrupole_coupling_eQVzz/h_MHz": {"HSE06": 40.3, "DD-PBE0": 40.2, "r²SCAN": 38.3, "PBEsol": 37.3, "PBEsol on the mesh": 37.5}, "η_in_HSE06": 0.35}, {"nucleus": "¹⁴N", "count": 1, "role": "the one with the most spin in HSE06", "place_Å": "0.77 -0.45 3.36", "neighbours": "3 Al at 1.87 Å", "spin_on_each_atom": {"HSE06": 0.791, "DD-PBE0": 0.788, "r²SCAN": 0.726, "PBEsol": 0.582, "PBEsol on the mesh": 0.587}, "spin_in_its_sphere_in_HSE06": {"s": 0.02, "p": 0.503}, "isotropic_a_MHz": {"HSE06": 28.2, "DD-PBE0": 27.7, "r²SCAN": 47.8, "PBEsol": 18.3, "PBEsol on the mesh": 18.6}, "core's_part_of_a_in_HSE06_MHz": -36.2, "axial_b_MHz": {"HSE06": 36.4, "DD-PBE0": 36.3, "r²SCAN": 34.2, "PBEsol": 26.6, "PBEsol on the mesh": 26.9}, "principal_values_in_HSE06_MHz": [101, -8.2, -8.17], "axis_of_b_in_HSE06": "0.00 0.00 1.00", "quadrupole_coupling_eQVzz/h_MHz": {"HSE06": 5.24, "DD-PBE0": 5.22, "r²SCAN": 4.75, "PBEsol": 3.61, "PBEsol on the mesh": 3.64}, "η_in_HSE06": 0.0}, {"nucleus": "²⁷Al", "count": 1, "place_Å": "-0.82 0.47 3.68", "from_the_nearest_atom_with_the_most_spin_Å": 1.87, "neighbours": "4 N at 1.87 to 1.91 Å", "spin_on_each_atom": {"HSE06": 0.0, "DD-PBE0": 0.0, "r²SCAN": -0.001, "PBEsol": 0.003, "PBEsol on the mesh": 0.003}, "spin_in_its_sphere_in_HSE06": {"s": -0.003, "p": -0.005, "d": 0.004}, "isotropic_a_MHz": {"HSE06": -28.8, "DD-PBE0": -28.6, "r²SCAN": -28.0, "PBEsol": -20.4, "PBEsol on the mesh": -20.5}, "axial_b_MHz": {"HSE06": 1.02, "DD-PBE0": 1.02, "r²SCAN": 0.79, "PBEsol": 0.88, "PBEsol on the mesh": 0.89}, "principal_values_in_HSE06_MHz": [-30.1, -29.6, -26.8], "axis_of_b_in_HSE06": "0.86 -0.50 0.12", "quadrupole_coupling_eQVzz/h_MHz": {"HSE06": 5.17, "DD-PBE0": 5.17, "r²SCAN": 5.02, "PBEsol": 5.07, "PBEsol on the mesh": 5.02}, "η_in_HSE06": 0.09}, {"nucleus": "²⁷Al", "count": 2, "place_Å": "0.77 -2.29 3.66", "from_the_nearest_atom_with_the_most_spin_Å": 1.87, "neighbours": "4 N at 1.87 to 1.93 Å", "spin_on_each_atom": {"HSE06": -0.002, "DD-PBE0": -0.002, "r²SCAN": -0.004, "PBEsol": -0.001, "PBEsol on the mesh": -0.001}, "spin_in_its_sphere_in_HSE06": {"s": -0.003, "p": -0.006, "d": 0.003}, "isotropic_a_MHz": {"HSE06": -28.5, "DD-PBE0": -28.3, "r²SCAN": -27.7, "PBEsol": -20.5, "PBEsol on the mesh": -20.6}, "axial_b_MHz": {"HSE06": 0.94, "DD-PBE0": 0.94, "r²SCAN": 0.68, "PBEsol": 0.72, "PBEsol on the mesh": 0.73}, "principal_values_in_HSE06_MHz": [-29.8, -29.2, -26.6], "axis_of_b_in_HSE06": "-0.01 0.99 0.11", "quadrupole_coupling_eQVzz/h_MHz": {"HSE06": 6.7, "DD-PBE0": 6.7, "r²SCAN": 6.53, "PBEsol": 6.57, "PBEsol on the mesh": 6.54}, "η_in_HSE06": 0.1}, {"nucleus": "¹⁴N", "count": 2, "place_Å": "2.34 0.45 5.59", "from_the_nearest_atom_with_the_most_spin_Å": 2.86, "neighbours": "4 Al at 1.88 to 1.93 Å", "spin_on_each_atom": {"HSE06": 0.036, "DD-PBE0": 0.037, "r²SCAN": 0.038, "PBEsol": 0.037, "PBEsol on the mesh": 0.037}, "spin_in_its_sphere_in_HSE06": {"s": 0.002, "p": 0.027}, "isotropic_a_MHz": {"HSE06": 4.28, "DD-PBE0": 4.22, "r²SCAN": 4.84, "PBEsol": 3.01, "PBEsol on the mesh": 3.07}, "core's_part_of_a_in_HSE06_MHz": -1.94, "axial_b_MHz": {"HSE06": 2.14, "DD-PBE0": 2.14, "r²SCAN": 2.19, "PBEsol": 2.02, "PBEsol on the mesh": 2.02}, "principal_values_in_HSE06_MHz": [8.55, 2.16, 2.12], "axis_of_b_in_HSE06": "0.53 0.31 0.79", "quadrupole_coupling_eQVzz/h_MHz": {"HSE06": 0.13, "DD-PBE0": 0.13, "r²SCAN": 0.11, "PBEsol": 0.12, "PBEsol on the mesh": 0.1}, "η_in_HSE06": 0.74}, {"nucleus": "¹⁴N", "count": 1, "place_Å": "-0.79 0.45 5.60", "from_the_nearest_atom_with_the_most_spin_Å": 2.87, "neighbours": "4 Al at 1.89 to 1.91 Å", "spin_on_each_atom": {"HSE06": 0.036, "DD-PBE0": 0.036, "r²SCAN": 0.038, "PBEsol": 0.039, "PBEsol on the mesh": 0.038}, "spin_in_its_sphere_in_HSE06": {"s": 0.002, "p": 0.026}, "isotropic_a_MHz": {"HSE06": 4.17, "DD-PBE0": 4.11, "r²SCAN": 4.83, "PBEsol": 3.14, "PBEsol on the mesh": 3.13}, "core's_part_of_a_in_HSE06_MHz": -1.92, "axial_b_MHz": {"HSE06": 2.11, "DD-PBE0": 2.12, "r²SCAN": 2.21, "PBEsol": 2.11, "PBEsol on the mesh": 2.07}, "principal_values_in_HSE06_MHz": [8.4, 2.07, 2.03], "axis_of_b_in_HSE06": "-0.53 0.31 0.79", "quadrupole_coupling_eQVzz/h_MHz": {"HSE06": 0.1, "DD-PBE0": 0.1, "r²SCAN": 0.09, "PBEsol": 0.11, "PBEsol on the mesh": 0.07}}, {"nucleus": "¹⁴N", "count": 2, "place_Å": "0.77 -2.43 0.60", "from_the_nearest_atom_with_the_most_spin_Å": 3.4, "neighbours": "3 Al at 1.79 to 1.80 Å", "spin_on_each_atom": {"HSE06": 0.038, "DD-PBE0": 0.038, "r²SCAN": 0.065, "PBEsol": 0.111, "PBEsol on the mesh": 0.107}, "spin_in_its_sphere_in_HSE06": {"s": 0.002, "p": 0.026}, "isotropic_a_MHz": {"HSE06": 3.74, "DD-PBE0": 3.72, "r²SCAN": 6.14, "PBEsol": 5.44, "PBEsol on the mesh": 5.19}, "core's_part_of_a_in_HSE06_MHz": -1.88, "axial_b_MHz": {"HSE06": 2.0, "DD-PBE0": 2.04, "r²SCAN": 3.19, "PBEsol": 4.97, "PBEsol on the mesh": 4.78}, "principal_values_in_HSE06_MHz": [7.75, 1.75, 1.72], "axis_of_b_in_HSE06": "-0.02 0.79 0.61", "quadrupole_coupling_eQVzz/h_MHz": {"HSE06": -0.49, "DD-PBE0": -0.49, "r²SCAN": -0.34, "PBEsol": -0.19, "PBEsol on the mesh": -0.17}, "η_in_HSE06": 0.99}, {"nucleus": "²⁷Al", "count": 1, "place_Å": "0.78 -0.45 6.16", "from_the_nearest_atom_with_the_most_spin_Å": 2.79, "neighbours": "4 N at 1.89 to 1.91 Å", "spin_on_each_atom": {"HSE06": -0.001, "DD-PBE0": -0.001, "r²SCAN": -0.002, "PBEsol": 0.001, "PBEsol on the mesh": 0.001}, "spin_in_its_sphere_in_HSE06": {"p": -0.002}, "isotropic_a_MHz": {"HSE06": 2.73, "DD-PBE0": 2.85, "r²SCAN": 2.96, "PBEsol": 4.9, "PBEsol on the mesh": 5.16}, "axial_b_MHz": {"HSE06": 0.37, "DD-PBE0": 0.37, "r²SCAN": 0.32, "PBEsol": 0.43, "PBEsol on the mesh": 0.44}, "principal_values_in_HSE06_MHz": [3.48, 2.36, 2.36], "axis_of_b_in_HSE06": "0.01 0.00 1.00", "quadrupole_coupling_eQVzz/h_MHz": {"HSE06": 2.57, "DD-PBE0": 2.57, "r²SCAN": 2.63, "PBEsol": 2.73, "PBEsol on the mesh": 2.7}, "η_in_HSE06": 0.07}], "agreement_between_methods": {"about": "Each is against HSE06. The overlap is 1 − Σ|s − s′|/Σ(|s| + |s′|) over all atoms, and is 1 where their spins are the same. The counts and the mean are over the shells above that have a principal value of 5 MHz or more in HSE06, and the mean is of the changes' sizes, in the principal value whose axis lies nearest to that of HSE06's largest. DD-PBE0 has nearly HSE06's share of exact exchange in this host, so their agreement is little test.", "DD-PBE0": {"overlap_of_the_atoms'_spins": 1.0, "shells_with_the_same_sign_of_a": "6 of 6", "same_strongest_shell": true, "mean_change_in_the_largest_principal_value_percent": 1}, "r²SCAN": {"overlap_of_the_atoms'_spins": 0.93, "shells_with_the_same_sign_of_a": "6 of 6", "same_strongest_shell": true, "mean_change_in_the_largest_principal_value_percent": 17}, "PBEsol": {"overlap_of_the_atoms'_spins": 0.79, "shells_with_the_same_sign_of_a": "6 of 6", "same_strongest_shell": true, "mean_change_in_the_largest_principal_value_percent": 36}}, "host_crystal": {"space_group": "P6_3mc", "primitive_cell_Å": ["3.1071 0.0000 0.0000", "-1.5536 2.6908 0.0000", "0.0000 0.0000 4.9789"], "supercell_matrix": [[-4, 0, 0], [1, -2, 2], [2, 5, 0]], "nearest_image_Å": 12.4}, "run_times": ["a rough start in PBEsol or PBEsol+U, an HSE06 relaxation, and the couplings in HSE06 and then in the three other methods, and in PBEsol on a mesh, in VASP (159 atoms): 2,041 s on 16 vCPUs (AMD EPYC)."]}